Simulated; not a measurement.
{"formula": "Ho3Co4Ge13", "space_group": "Pm-3n", "property": "relaxed structure and formation energy", "method": {"name": "r²SCAN", "program": "our DFT code", "known_error": "On compounds of trivalent lanthanides with 4f in the core in our tests, it missed measured volumes by 1.5% and five formation enthalpies by 0.1 eV per atom on average. Its competing phases and elements may have used any of our builds. Put on one zero, their energies agreed within 0.13 meV per atom in nine of ten, but about one magnetic run in fifty ended in another state."}, "notes": ["A learned potential took the relaxation's first steps, and DFT finished it. No distortion of lower symmetry was looked for, except any that an order of spins or orbitals brings, so the crystal may be unstable against one.", "The hull is built from a list of measured and predicted phases of these elements, in the same method. Most of those were relaxed by a learned potential and then loosely by DFT, which in a few left the potential's cell as it was.", "The states at the Fermi level are averaged over about 0.1 eV.", "A label such as Ge1 counts that element's sites, in the structure's order.", "The formation energy is relative to hcp Ho (taken without spin, though weak 5d moments would lower that metal by about 20 meV per atom in r²SCAN with 4f frozen), ferromagnetic fcc Co (lower in r²SCAN than its usual form) and diamond Ge.", "Our list of phases has no other structure of this formula, so none was compared.", "Ho is calculated as trivalent, with its 4f electrons held in the core, so their moment and levels are left out. Its PAW file is pslibrary's, regenerated with an added f projector that was set by agreement with VASP.", "Holding 4f in the core leaves false steps in formation energy from one lanthanide to the next. The energy above the hull mostly cancels these steps. r²SCAN puts the magnetic metals Cr, Fe and Co too low in energy beside many of their compounds, so one that has been made can seem unstable, most of all where that element is among its competing phases. In our tests, the formation energies of CoSb, Co₂P, Zr₂Co, HfCo₂, FeGe, FeSi and Cr₃Si lay about 0.1 to 0.2 eV per atom above measured ones, but those of Pt's alloys with Cr or Fe (CrPt₃, FePt, FePt₃ and Fe₃Pt) lay about as far below. A frozen 4f shell overstates the lanthanides' contraction."], "values": {"formation_energy_eV_per_atom": -0.324, "energy_above_hull_meV_per_atom": 68, "band_gap_eV": 0.0, "states_at_fermi_level_per_eV_per_atom": 0.29, "unenhanced_sommerfeld_coefficient_mJ_per_K2_per_mol_of_atoms": 0.68, "density_g_per_cm3": 8.45, "volume_Å3_per_atom": 16.46, "magnetic_order_without_4f_moments": "none", "dimensions_of_bonding": 3, "is_polar": false, "nearest_neighbours_Å": {"Co–Ge": 2.38, "Ge–Ge": 2.67, "Ho–Ge": 3.05}, "neighbours": {"Ho": "12 Ge (4 at 3.05 and 8 at 3.07 Å) and 4 Co at 3.08 Å", "Co": "6 Ge at 2.38 Å and 3 Ho at 3.08 Å", "Ge1": "12 Ge at 2.96 Å [icosahedron]", "Ge2": "2 Co at 2.38 Å (132° apart), 4 Ge (1 at 2.67, 2 at 2.94 and 1 at 2.96 Å) and 3 Ho (1 at 3.05 and 2 at 3.07 Å)"}, "lowest_mixture_of_other_formulas": [{"formula": "Ho2Co3Ge5", "space_group": "C2/c", "share_of_atoms": 0.571, "formation_energy_eV_per_atom": -0.534, "structure_is_from": "the Materials Project"}, {"formula": "Ge", "share_of_atoms": 0.293}, {"formula": "Ho5Co4Ge10", "space_group": "P4/mbm", "share_of_atoms": 0.136, "formation_energy_eV_per_atom": -0.64, "structure_is_by_analogy": true}], "energy_above_that_mixture_meV_per_atom": 68}, "structure": {"cell": {"a": 8.699}, "sites": [["Ho", "6c", 0.25, 0, 0.5], ["Co", "8e", 0.25, 0.25, 0.25], ["Ge", "2a", 0, 0, 0], ["Ge", "24k", 0, 0.1532, 0.3037]], "relaxed_in": "r²SCAN", "before_relaxation": {"source": "a calculated one from the Materials Project", "space_group": "Pm-3n", "cell": {"a": 8.81}, "sites": [["Ho", "6c", 0.25, 0, 0.5], ["Co", "8e", 0.25, 0.25, 0.25], ["Ge", "2a", 0, 0, 0], ["Ge", "24k", 0, 0.1537, 0.3054]]}}, "notes_on_the_results": {"notes": ["The relaxed crystal is itself among the listed phases, one from the Materials Project, and the Materials Project or the COD lists a sample in its space group.", "No lower state came from starting with parallel spins."]}, "run_times": {"relaxation_and_ground_state": ["The learned potential PET-OMat, first guess at the structure, which DFT may not use (40 atoms): 11 s on 4 vCPUs (AMD EPYC).", "Our DFT code, r²SCAN single point, 2 runs (40 atoms): 37 s (54 k-points, light settings) and 65 s (3×3×3 k-mesh, spin-polarised) on 4 vCPUs (Intel Xeon).", "Our DFT code, r²SCAN single point, 2 runs (40 atoms, 54 k-points, spin-polarised, light settings): 26 s each on 16 vCPUs (Intel Xeon).", "Our DFT code, r²SCAN relaxation, 2 runs (40 atoms): 26 s (128 k-points, 3 steps) and 37 s (54 k-points, 5 steps) on 16 vCPUs (Intel Xeon).", "Our DFT code, r²SCAN single point with band energies (40 atoms, 5×5×5 k-mesh, bands at 36 k-points): 18 s on 16 vCPUs (AMD EPYC).", "Together these used 43 vCPU-minutes."]}}